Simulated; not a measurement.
{"formula": "La4SiAs2", "space_group": "I-42d", "property": "surface energy and work function", "of": {"face": "(2 1 1)", "terminations": ["half a plane of La, with 2 La at 0.48 Å and SiAs at 0.96 Å beneath it as cut", "half a plane of La, with 2 La at 0.35 Å and 2 As at 1.36 Å beneath it as cut"]}, "method": {"name": "r²SCAN+rVV10 on a slab", "program": "dft", "known_error": "In our r²SCAN tests, work functions were 0.2 eV too low on average and up to 0.7 (37 faces of 16 crystals), and five elements' mean surface energies within 21% of measurement; compounds' are untested."}, "notes": ["The surface stress is rough: in our test on one face of a metal, it went from 0.8 to 1.9 N/m with the mesh and the thickness.", "The cut leaves half of one plane on each side, and a face that ends in a whole plane can have very different values.", "The slab's two sides differ, so its energy and stress are their means, and any pair of numbers is in the order of the terminations.", "The slab is bare and stoichiometric. A learned potential (PET-OMat) chose its cut and starting positions, from which r²SCAN+rVV10 relaxed it, with its middle held. A reconstruction may have been missed, and no other thickness was tried."], "values": {"mean_surface_energy_J_per_m2": 1.14, "work_function_eV": [2.19, 2.32], "mean_tensile_surface_stress_averaged_over_directions_N_per_m": 0.7, "outer_atoms_move_out_from_slab_middle_A": [{"La": -0.19}, {"La": -0.38}]}, "structure": {"cell": {"a": 9.215, "c": 9.225}, "sites": [["La", "16e", 0.0662, 0.1828, 0.3056], ["Si", "4a", 0, 0, 0], ["As", "8d", 0.3753, 0.25, 0.125]], "relaxed_in": "r²SCAN+rVV10", "starting_structure": "a guess, made by putting other elements into another crystal's structure, and relaxing or resizing it with learned potentials", "slab": {"atoms": 42, "thickness_A": 11.3, "surface_cell": {"a": 7.98, "b": 13.04, "gamma": 89.9}}}, "ground_state": {"method": "r²SCAN+rVV10", "program": "dft", "energy_above_hull_meV_per_atom": 13, "magnetic_order": "none"}, "notes_on_the_results": {"notes": ["The cut breaks 13.4 La–As (3.03 to 3.36 Å), 12.5 La–La (3.56 to 3.99 Å) and 5.8 La–Si (3.03 to 3.34 Å) bonds per nm², for the two new faces together.", "Another cut of this face gives 1.09 J/m², as the mean of its two sides."]}, "run_times": {"this_property": ["The learned potential PET-OMat, first guess at the structure, which DFT may not use (14 atoms): 10 s on 4 vCPUs (AMD EPYC).", "The learned potential PET-OMat, screening and relaxations of candidate slabs, 3 runs (at most 112 atoms): from 40 s (1 face) to 4.3 min (12 faces) on 16 vCPUs, summing to 6.0 min.", "r²SCAN+rVV10 relaxation in a fixed cell, 6 runs (cell with vacuum): from 59 s (28 atoms, 25 k-points, 6 steps) to 8.8 min (56 atoms, 15 k-points, 7 steps) on 16 vCPUs, summing to 22 min.", "r²SCAN+rVV10 single point, 11 runs: from 34 s (14 atoms, 490 k-points) to 6.4 min (56 atoms, 28 k-points, cell with vacuum) on 16 vCPUs, summing to 29 min.", "Together these used 15 vCPU-hours.", "These runs were for 6 cuts of its faces together."]}}